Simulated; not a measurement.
{"formula": "CaCuO2", "space_group": "P4/mmm", "property": "electronic permittivity and Born charges", "method": {"name": "HSE06 perturbation theory, with the ions held, on the structure from r²SCAN, in its magnetic order", "program": "dft", "known_error": "In our tests of HSE06 on 15 magnetic insulators, beside four in which it gave no value or didn't finish, the electronic permittivity was typically 6% from the measured one, and no crystal's mean error was much over 10%, except in two compounds of Eu, whose values were 20 and 51% too high."}, "notes": ["The indices and the reflectance, at normal incidence, hold well below the gap and above the vibrations, and the polarisability is by Clausius and Mossotti's relation. A single permittivity is a mean over directions, and the single index and the reflectance follow from the mean electronic permittivity. The principal indices are listed lowest first, and the birefringence is their spread.", "Tensors have x along a and y in the plane of a and b, and a Born tensor is that of the atom at its site's listed position, with a row for each direction of the field.", "The structure's stability wasn't tested in HSE06.", "The remaining notes are on the crystal's structure and ground state.", "A non-collinear magnetic order, of which none was calculated, may be lower.", "r²SCAN can choose the wrong magnetic order, or give one to a crystal that really has none."], "caution": "Some of these results are doubtful; see the notes after them.", "structure": {"cell": {"a": 3.833, "c": 3.165}, "sites": [["Ca", "1a", 0, 0, 0], ["Cu", "1d", 0.5, 0.5, 0.5], ["O", "2e", 0, 0.5, 0.5]], "relaxed_in": "r²SCAN", "starting_structure": "a calculated one from the Materials Project"}, "values": {"electronic_permittivity": 4.92, "refractive_index": 2.22, "principal_refractive_indices": [1.922, 2.352, 2.352], "birefringence": 0.43, "reflectance_below_the_gap": 0.143, "electronic_polarisability_Å3_per_formula_unit": 6.29, "electronic_permittivity_tensor": [[5.53, 0, 0], [0, 5.53, 0], [0, 0, 3.69]], "born_charges_e": [{"site": "Ca", "mean": 2.42, "tensor": [[2.28, 0, 0], [0, 2.28, 0], [0, 0, 2.69]]}, {"site": "Cu", "mean": 1.89, "tensor": [[2.58, 0, 0], [0, 2.58, 0], [0, 0, 0.49]]}, {"site": "O", "mean": -2.15, "tensor": [[-3.05, 0, 0], [0, -1.81, 0], [0, 0, -1.59]]}]}, "ground_state": {"method": "r²SCAN", "program": "dft", "energy_above_hull_meV_per_atom": 8, "magnetic_order": "antiferromagnetic"}, "notes_on_the_results": {"notes": ["Where the gap without exact exchange is narrow or closed, as it is here, HSE06's electronic permittivity can be far off.", "The remaining notes are on the crystal's structure and ground state.", "Learned potentials relaxed some other structures of this formula and put them higher, and DFT didn't calculate them, so one may still be lower.", "Without a U, the gap in r²SCAN of a compound with moments on an open d shell can be several times too narrow."]}, "run_times": {"this_property": ["HSE06 single point (8 atoms, 5×5×5 k-mesh, spin-polarised): 2.1 min on 16 vCPUs (AMD EPYC).", "HSE06 DFPT permittivity and Born charges with their ground state (8 atoms, 5×5×5 k-mesh, spin-polarised): 8.4 min on 16 vCPUs (AMD EPYC).", "Together these used 2.8 vCPU-hours."]}}